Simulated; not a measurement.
{"formula": "CoRh2Se4", "space_group": "C2/m", "property": "altermagnetism and spin splitting", "method": {"name": "r²SCAN", "program": "dft", "known_error": "Its classing of a given order agreed with a second analysis for all 137 antiferromagnets in our tests, so it is as sure as the calculated order and structure."}, "notes": ["The remaining notes are on the crystal's structure and ground state.", "A real form can lie above another if it is made at high pressure or temperature. DFT can also misrank two forms, as r²SCAN puts rutile above anatase, and hcp Co above bcc.", "A non-collinear magnetic order, of which none was calculated, may be lower.", "r²SCAN can give a metal moments that are too large, or that the real one lacks, and can choose the wrong order."], "caution": "The crystal's structure or ground state is in some doubt; see the notes after the results.", "values": {"is_altermagnet": false, "largest_spin_moment_within_a_sphere_μB": 2.19}, "structure": {"cell": {"a": 12.605, "b": 3.729, "c": 6.478, "beta": 121.22}, "sites": [["Co", "2a", 0, 0, 0], ["Rh", "4i", 0.2553, 0, 0.265], ["Se", "4i", 0.1293, 0, 0.4578], ["Se", "4i", 0.3688, 0, 0.0339]], "relaxed_in": "r²SCAN", "starting_structure": "a calculated one from the Materials Project"}, "ground_state": {"method": "r²SCAN", "program": "dft", "energy_above_hull_meV_per_atom": 34, "magnetic_order": "antiferromagnetic"}, "notes_on_the_results": {"notes": ["In the calculated order, spins are opposed in all of the Co–Co pairs at 3.73 Å. The real crystal's pattern can be another.", "It isn't an altermagnet, since a translation takes one spin's atoms to the other's, which makes the two spins' bands the same at every k-point. None of the orders that were searched is one.", "The remaining notes are on the crystal's structure and ground state.", "The crystal lies 34 meV per atom above another structure of this formula, one from our own calculations in space group Fd-3m.", "The ground state's bands, in r²SCAN, touch or overlap only slightly, and that functional can close a real gap."]}}